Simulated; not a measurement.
{"formula": "ZnBe2Se3", "space_group": "Cc", "property": "point defect", "of": {"defect": "interstitial Se"}, "method": {"name": "r²SCAN supercell at one k-point, searched from several starting structures in PBEsol, corrected for its size, and set against HSE06's band edges", "program": "VASP 6.6.1, with our DFT code for the band edges and the permittivity, and pydefect 0.10.1 for the correction", "known_error": "This sort of defect wasn't checked systematically, but donors' levels deeper than 0.1 eV were 0.4 eV from measured ones on average, and anion vacancies' 0.6 eV; formation energies were 0.5 eV off for Schottky and Frenkel pairs, nearly all in halides, and a like calculation of neutral oxygen vacancies was 0.8 eV off."}, "notes": ["Charges from +2 to −2 were calculated, in a supercell of 48 atoms whose images lie 9.9 Å apart. There, at one mean-value k-point, away from Γ, VASP relaxed 16 defect structures with PBEsol, and then, with r²SCAN, the best at each charge that the defect held. A relaxation stops, often at its first step in the second functional, once it is predicted to gain under 4 meV more in the first or 8 meV in the second, and that gain is counted. One that runs out of steps may have up to 50 meV left. The size correction (after Kumagai and Oba) uses a static permittivity of 8.2 to 8.3 by axis.", "The remaining notes are on the crystal's structure and ground state.", "The gap in r²SCAN is typically 20 to 30% too narrow, by our tests."], "caution": "Some of these results are doubtful; see the notes after them.", "values": {"host_band_gap_eV": 3.53, "stable_charges": [2, 1, 0, -2], "further_charges_may_be_stable": true, "transition_levels": [{"charges": "+2/+1", "above_valence_band_eV": 0.39, "below_conduction_band_eV": 3.14}, {"charges": "+1/0", "above_valence_band_eV": 0.48, "below_conduction_band_eV": 3.06}, {"charges": "0/-2", "above_valence_band_eV": 2.73, "below_conduction_band_eV": 0.81}], "formation_energy_with_fermi_level_at_valence_band_top_eV": {"+2": 2.56, "+1": 2.94, "0": 3.42, "-2": 8.87}, "formation_energy_with_fermi_level_in_mid_gap_eV": 3.42, "growth_for_these_energies": {"favours_the_defect": "most", "chemical_potentials_from_elements_at_0_K_eV": {"Se": 0.0}, "in_equilibrium_with": ["the phases into which the crystal would decompose, in its place", "elemental Se"]}, "opposite_growth": {"chemical_potentials_from_elements_at_0_K_eV": {"Se": -1.7}, "in_equilibrium_with": ["the phases into which the crystal would decompose, in its place", "elemental Zn", "solid ZnSe from the Materials Project"], "adds_to_formation_energy_eV": 1.7}, "unpaired_electrons": {"+2": 0, "+1": 1, "0": 0, "-2": 0}}, "structure": {"cell": {"a": 6.517, "b": 11.322, "c": 6.505, "beta": 109.1}, "sites": [["Zn", "4a", 0, 0.0863, 0], ["Be", "4a", -0.0002, 0.4167, 0.0014], ["Be", "4a", 0.002, 0.2543, 0.502], ["Se", "4a", 0.1047, 0.4183, 0.3682], ["Se", "4a", 0.1349, 0.2621, 0.8701], ["Se", "4a", 0.1394, 0.0951, 0.3934]], "relaxed_in": "r²SCAN", "starting_structure": "a calculated one from the Alexandria database"}, "ground_state": {"method": "r²SCAN", "program": "our DFT code", "energy_above_hull_meV_per_atom": 14, "magnetic_order": "none"}, "notes_on_the_results": {"notes": ["Aligned by the mean electrostatic potential, HSE06's valence-band top lies 0.33 eV below r²SCAN's, and its conduction-band bottom 0.08 eV above r²SCAN's, whose gap is 3.12 eV with the supercell's settings. Unless it is said below, a deep level stays put while those edges move, so its depth changes by that edge's shift.", "The level (0/−2) takes more than one electron at once, but there the charge −1 lies 0.04 eV higher with its hole self-trapped (and its self-interaction taken out), so near that a negative U isn't shown.", "At a charge of −2, it has 2 Be at 2.12 Å and 1 Zn at 2.32 Å, and 3 Se atoms have moved 0.6 to 0.8 Å away from it. At a charge of 0, it has 1 Be at 2.06 Å and 1 Se at 2.28 Å, and one Se atom has moved 0.9 Å away from it. At a charge of +1, with one unpaired electron and 42% of the atoms' spin on one Se, it has 1 Be at 2.10 Å and 1 Se at 2.25 Å, and one Se atom has moved 0.9 Å away from it. At a charge of +2, it has 1 Be at 2.09 Å and 2 Se at 2.35 to 2.41 Å, and one Be atom has moved 1.1 Å away from it.", "These energies put the crystal 14 meV per atom above its competing phases of other formulas, which is within the functional's error, so it is taken as level with them, which narrows the chemical potentials' range or fixes them.", "The following capture's numbers are only for information, and aren't settled, since one of its two states is never stable. At a charge of −1 the defect can capture an electron from the conduction-band bottom, which frees 0.85 eV. The atoms then move, by 7.5 amu^½ Å in mass-weighted distance, and give 0.75 eV to phonons, so the emission peaks at 0.10 eV. By the forces that set off that motion, the phonons' mean energy is 28 meV, and so the Huang–Rhys factor is 26. That makes the band 0.34 eV wide at half its height in the cold, and 0.48 eV at 300 K. The two states' parabolas cross 0.00 eV up, which is the classical barrier to capture without light. Any error in HSE06's gap passes into these energies. This capture is at the level (−1/−2), 2.68 eV above the valence-band top and 0.85 eV below the conduction-band bottom. That isn't among the levels above, since the state at a charge of −1 misses being stable by 0.04 eV where it comes nearest. In that state the hole traps itself. It is shared by two Se, which close from 2.83 to 2.60 Å and hold 27% and 25% of its orbital.", "With the Fermi level at the valence-band top, the formation energy is 6.19 eV at a charge of −1. By these runs that charge is never stable.", "The charge +1 is stable by only 0.04 eV, which is within this method's error, so it may not be stable at all. Each charge's spin was chosen at a k-point that splits degenerate levels, and in PBEsol unless another came close there, so a higher one may be the true one. Only its likeliest places were calculated, so a lower one may have been missed. Only the nearest neighbours are listed, so longer bonds may be left out. HSE06 often makes so wide a gap too narrow, by a few tenths of an eV or, in the widest, by over 2 eV, so levels may lie further from one edge or both than is given, and one just inside the true gap may be missed. The edges' error also passes into the formation energies of charged states, and of those with a shallow or localised carrier."]}, "run_times": {"this_property": ["Our DFT code, r²SCAN single point (12 atoms, 36 k-points): 9 s on 4 vCPUs (Intel Xeon 6975P-C).", "Our DFT code, HSE06 single point with band energies (12 atoms, 3×3×3 k-mesh, bands at 3 k-points): 64 s on 16 vCPUs (Intel Xeon Platinum 8488C).", "Our DFT code, r²SCAN single point with band energies (12 atoms, 100 k-points, bands at 4 k-points): 15 s on 4 vCPUs (AMD EPYC 9R14).", "Our DFT code, r²SCAN DFPT Γ-point phonons, permittivity and Born charges with their ground state (12 atoms, 36 k-points, further k-points of its own for the field's response): 31 s on 16 vCPUs (AMD EPYC).", "pydefect, finite-size charge corrections, 22 runs: 2 to 4 s each on 4 vCPUs, summing to 52 s.", "Its runs, timed or not, include those on the perfect crystal, and any on an element, but not those behind its hull of competing phases."]}}